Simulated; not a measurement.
{"property": "adsorption energy", "adsorbate": "AlMe3", "adsorbate_name": "trimethylaluminium", "adsorbate_formula": "C3H9Al", "surface": "bare ZrN(100)", "series": ["Adsorption of the methylaluminium chlorides on bare ZrN(100), changing the number of Cl", "Adsorption of compounds of Al on bare ZrN(100), changing the ligands", "Adsorption of the compounds MMe3 on bare ZrN(100), changing the central atom M", "Adsorption of AlMe3 on the bare (100) faces of cubic nitrides and carbides, changing the compound"], "definition": "The energy of the slab with one adsorbate, less those of the relaxed clean slab and the free adsorbate, so that a negative one means binding. It has no zero-point, thermal or spin–orbit term.", "method": "Plane-wave PAW DFT, with a dipole correction and Gaussian smearing of 0.2 eV, extrapolated to none. r²SCAN+rVV10 relaxed the slabs at a cutoff of 570 eV with a shifted 2×2 mesh, and their energies are single points with a Γ-centred 3×3 mesh. rev-vdW-DF2 and vdW-DF2 each relaxed the lowest structure and its references again, with no search of its own (so a looser form may be lower in it) and with the slab scaled to its own lattice, at 510 eV (570 for vdW-DF2). The free adsorbate is in a box, at Γ with 0.01 eV of smearing, relaxed from a conformer that the learned potential OrbMol chose. The DFT code's cutoffs are the middle of a smooth edge, and its single points have its search for lower electronic states. The slab's runs have no spin.", "slab": "The slab was cut from the bulk crystal, with 4 atomic layers. The lowest 2 are held at the bulk's places. Its cell has 52 Zr and 52 N, and one adsorbate on one side, which is 0.73 per nm².", "search": "The learned potential PET-MAD with D3 and another learned potential proposed poses from 240 starts and 48 further moves. DFT took a few steps in 8 trials, and went on to relax 1. The search was for the whole molecule, and didn't look for its reactions, whose products may lie much lower. Starts were put in contact, so a barrier may lie between the gas and a structure here.", "known_errors": "Against 5 measured energies of small molecules on RuO₂, IrO₂ and TiN, r²SCAN+rVV10 failed our check. It missed them by 0.47 eV on average (41% of their mean), mostly binding too strongly. The other methods' errors in the energies were 31% in rev-vdW-DF2, 17% in vdW-DF2 and 36% in RPBE. None of those adsorbates had Al. Against the RPA on its own structures, on Cu, Ru, Mo and TiN, r²SCAN+rVV10 bound molecules more strongly by 0.42 eV on average (44%, in 38 cases), and atoms and radicals by 0.45 eV (12%, in 17). rev-vdW-DF2 did so by 21% and 13%. In 70 random cases, two searches that were at least as thorough as this one differed by over 0.05 eV in five (by up to 1.2 eV, or about 50%), and in a sixth only one of them found a minimum with the molecule whole. So a lower structure is missed in a few per cent or more. In 25 cases, 1.3 to 2 times the area moved the energy by 0.02 eV on average (1%), and 0.19 at most. On ten metallic faces two more held layers moved CO's and O's energies by 0.06 eV on average (2%), and by 0.13 at most.", "notes": ["The energies count from a single molecule, but its vapour can be largely dimers or larger clusters, from which it would bind less strongly."], "adsorption_energy_eV": {"r²SCAN+rVV10": -2.61, "rev-vdW-DF2": -2.22, "vdW-DF2": -1.64}, "agreement": "The 3 functionals agree on the sign. They span 0.97 eV, or 37% of r²SCAN+rVV10's value.", "the_same_from_half_of_Al2Me6_eV": {"r²SCAN+rVV10": -2.05, "rev-vdW-DF2": -1.78, "vdW-DF2": -1.42}, "log10_of_the_desorption_rate_per_s": {"about": "Only an estimate, which takes the binding energy for the barrier. Its prefactor of 1e16 per second is assumed, and could be off by two or three powers of ten. Each 0.1 eV of error in the energy is about another, and r²SCAN+rVV10 mostly binds too strongly, so the true rate is probably higher, and may lie outside the range. A reaction may come first.", "150 °C": {"r²SCAN+rVV10": -15, "range_over_the_functionals": [-15, -4]}, "300 °C": {"r²SCAN+rVV10": -7, "range_over_the_functionals": [-7, 2]}}, "in_r²SCAN+rVV10": {"geometry": {"about": "A bond here is a distance within 0.4 Å of the sum of two covalent radii, or 0.3 Å with H.", "binding": "Its Al is bonded to 1 N of the surface; 2 of its C are each bonded to 1 Zr of the surface.", "bonds_to_the_surface": {"adsorbate Al (which had bonds to 3 C) to surface N (which had bonds to 5 Zr)": {"ang": [1.92], "bond_index_ICOBI": [0.6]}, "adsorbate C (which had bonds to 1 Al and 3 H) to surface Zr (which had 5 N among its neighbours)": {"ang": [2.65, 2.82], "bond_index_ICOBI": [0.18, 0.12]}}, "height_of_its_lowest_Al_over_the_outermost_N_and_Zr_ang": 2.05, "its_most_changed_bonds_free_and_adsorbed_ang": {"Al–C": [[1.953, 2.039], [1.953, 2.019], [1.953, 1.999]], "C–H": [[1.092, 1.105], [1.095, 1.105], [1.095, 1.101], [1.092, 1.098]]}, "angles_free_and_adsorbed_deg": {"at its bonded Al": [[120.0, 120.0, 120.0], [104.1, 107.9, 113.8]]}, "largest_move_in_the_slab_but_for_H_ang": {"Zr": 0.09}, "shortest_distance_to_its_periodic_images_ang": 6.58}, "parts_of_the_energy_eV": {"straining_the_slab": 0.16, "straining_the_adsorbate": 0.87, "joining_the_two_in_those_shapes": -3.64}, "rVV10's_term_within_the_whole_eV": -0.49, "bader_charges_e": {"net_on_the_adsorbate's_atoms": -0.03, "at_its_closest_bonds_before_and_after": {"adsorbate Al (which had bonds to 3 C)": [2.35, 2.41], "surface N (which had bonds to 5 Zr)": [-1.93, -2.16], "adsorbate C (which had bonds to 1 Al and 3 H)": [-0.75, -0.76], "surface Zr (which had 5 N among its neighbours)": [1.99, 2.02]}}, "dipole_of_the_free_adsorbate_debye": 0.0, "work_function_clean_and_covered_eV": [2.29, 2.45], "d_band_centre_of_the_clean_site_from_the_fermi_level_eV": {"Zr": 1.4}, "structure": {"about": "In Å, from the slab's nearest atom, with z along the outward normal.", "cell_ang": [[11.67, 0.0, 0.0], [0.0, 11.67, 0.0], [0.0, 0.0, 28.0]], "adsorbate": ["Al 0.26 -0.03 1.91", "C 2.12 0.57 2.48", "H 2.12 1.65 2.69", "H 3.13 0.33 2.10", "H 2.11 0.06 3.44", "C -0.02 -1.91 2.59", "H 0.39 -1.83 3.61", "H 0.49 -2.81 2.21", "H -1.07 -2.18 2.69", "C -0.96 1.32 2.73", "H -0.68 1.39 3.79", "H -0.90 2.36 2.38", "H -2.03 1.07 2.70"], "nearest_atoms_of_the_slab": ["N 0.00 0.00 0.00", "Zr 2.31 0.46 -0.16", "Zr 0.44 -2.30 -0.16", "Zr -0.48 2.29 -0.19", "N 4.50 0.90 -0.09", "N 0.89 -4.50 -0.06", "N -1.82 -2.70 -0.10", "N -2.71 1.80 -0.10", "N 1.79 2.71 -0.10", "N 2.70 -1.81 -0.09", "N -0.91 4.49 -0.06", "Zr -2.31 -0.45 -0.22", "Zr 4.95 -1.36 -0.22", "Zr -1.36 -4.95 -0.21", "Zr 4.03 3.15 -0.22", "Zr 3.14 -4.04 -0.21", "Zr -3.16 4.04 -0.22"]}}, "as_the_other_functionals_relaxed_it": {"rev-vdW-DF2": {"lattice_longer_by_percent": 0.0, "bond_from_its_Al_to_N_ang": 1.94}, "vdW-DF2": {"lattice_longer_by_percent": 2.4, "bond_from_its_Al_to_N_ang": 1.97}}, "orbital_levels_from_the_vacuum_eV": {"about": "An empty level within 1.2 eV of the vacuum is left out.", "r²SCAN+rVV10": {"free_adsorbate": {"highest_filled": -6.51}}}, "runs_below": "They are those on the slab with its adsorbate, and any that ran out of memory. The references' had like inputs, and are left out with their warnings. The first steps were stopped after six on purpose, which the DFT code can call a failure.", "run_times": ["relaxations with a learned potential, and not DFT (117 atoms): 29 s on one shared H100.", "search for poses with the learned potential PET-MAD-S 1.6.0 and D3 (117 atoms): 892 s on 16 vCPUs (Intel Xeon).", "r²SCAN+rVV10 first steps from several poses in the DFT code, 2 runs (117 atoms): 742 to 1,542 s each on 8 vCPUs (AMD EPYC).", "r²SCAN+rVV10 relaxation (117 atoms): 185 s on 8 vCPUs (AMD EPYC).", "r²SCAN+rVV10 single point (117 atoms): 629 s on 16 vCPUs (Intel Xeon).", "rev-vdW-DF2 relaxation (117 atoms): 376 s on 8 vCPUs (AMD EPYC).", "rev-vdW-DF2 single point (117 atoms): 129 s on 16 vCPUs (AMD EPYC).", "vdW-DF2 relaxation (117 atoms): 918 s on 8 vCPUs (AMD EPYC).", "vdW-DF2 single point (117 atoms): 203 s on 16 vCPUs (Intel Xeon).", "run in the DFT code that needed more memory: 50 s on 8 vCPUs (AMD EPYC)."]}